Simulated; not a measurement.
{"formula": "Zn2TiO4", "space_group": "Imma", "property": "spin–orbit splittings at the band edges", "method": {"name": "r²SCAN with spin–orbit coupling", "program": "dft", "known_error": "In our tests on 11 semiconductors with no atom heavier than tellurium, r²SCAN's split-off energies were typically 5% under the measured ones (in Carrier and Wei, arXiv:cond-mat/0403409), while its gaps are usually too narrow, and its spin splittings have had only one test against measurement (Sakano et al., arXiv:1205.3005)."}, "notes": ["The bands, and so the gap, were made self-consistent with spin–orbit coupling, with no atom moved.", "The crystal has an inversion, which with time reversal keeps every level twofold, so no band's spins are split.", "Coordinates of k are in the reciprocal axes of the conventional cell.", "The remaining notes are on the crystal's structure and ground state.", "The gap in r²SCAN is typically 20 to 30% too narrow, by our tests."], "caution": "The crystal's structure or ground state is in some doubt; see the notes after the results.", "values": {"r²SCAN_gap_without_the_coupling_eV": 1.86, "r²SCAN_gap_with_the_coupling_eV": 1.86, "valence_top_at": "zone-boundary point k = (0, 0, 1)", "conduction_bottom_at": "Γ", "valence_spin_splitting_meV": 0, "valence_spin_splitting_coefficient_α_eV_Å": 0, "conduction_spin_splitting_meV": 0, "conduction_spin_splitting_coefficient_α_eV_Å": 0}, "measured": ["Measured on Zn2TiO4 (cubic inverse spinel, Fd-3m): optical gap 3.44 eV (direct Tauc plot, phase assigned within multiphase powder, diffuse reflectance Tauc plot).", "Measured on Zn2TiO4 (cubic inverse spinel, Fd-3m): optical gap 3.56 eV (direct Tauc plot, phase assigned within multiphase powder, diffuse reflectance Tauc plot)."], "structure": {"cell": {"a": 5.883, "b": 5.96, "c": 8.612}, "sites": [["Zn", "4c", 0.25, 0.25, 0.25], ["Zn", "4e", 0, 0.25, 0.6388], ["Ti", "4a", 0, 0, 0], ["O", "8h", 0, 0.0131, 0.2255], ["O", "8i", 0.2246, 0.25, 0.997]], "relaxed_in": "r²SCAN", "starting_structure": "a calculated one from the Materials Project"}, "ground_state": {"method": "r²SCAN", "program": "dft", "energy_above_hull_meV_per_atom": 31, "magnetic_order": "none"}, "notes_on_the_results": {"notes": ["Without the coupling, neither edge is a threefold level that lies clear of the other bands, so no split-off energy is given.", "The remaining notes are on the crystal's structure and ground state.", "Another structure of this formula, a measured one (COD 1544334) in space group P4_322, lies 19 meV per atom below the crystal."]}, "run_times": {"this_property": ["r²SCAN+SOC single point with band energies (14 atoms, 72 k-points, with a search for the band edges over many further k-points): 11 s on 16 vCPUs (AMD EPYC)."]}}